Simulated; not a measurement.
{"formula": "Sr2Zr3O8", "space_group": "C2/m", "property": "point defect", "of": {"defect": "interstitial Zr"}, "method": {"name": "DD-RSH-CAM supercell at one k-point, with the atoms held where r²SCAN left them after a search in PBEsol, and corrected for its size", "program": "VASP 6.6.1, with our DFT code for the band gap and the permittivities, and pydefect 0.10.1 for the correction"}, "notes": ["Charges from +4 to −2 were calculated, in a supercell of 65 atoms whose images lie 10.0 Å apart. There, at one mean-value k-point, away from Γ, VASP relaxed 21 defect structures with PBEsol, and then, with r²SCAN, the best at each charge that the defect held. A relaxation stops, often at its first step in the second functional, once it is predicted to gain under 4 meV more in the first or 8 meV in the second, and that gain is counted. One that runs out of steps may have up to 50 meV left. The size correction (after Kumagai and Oba) uses a static permittivity of 9.8 to 19.8 by axis.", "Where Zr has a partly filled d or f shell, its levels are less sure, since its structures and spins come from semilocal functionals, and a hybrid too can misplace such a shell.", "Each charge's spin was chosen at a k-point that splits degenerate levels, and in PBEsol unless another came close there, so a higher one may be the true one. Only its likeliest places were calculated, so a lower one may have been missed. Only the nearest neighbours are listed, so longer bonds may be left out.", "The remaining notes are on the crystal's structure and ground state.", "The gap in r²SCAN is typically 20 to 30% too narrow, by our tests."], "caution": "Some of these results are doubtful; see the notes after them.", "structure": {"cell": {"a": 11.857, "b": 6.581, "c": 5.492, "beta": 110.93}, "sites": [["Sr", "4i", 0.2801, 0, 0.842], ["Zr", "2a", 0, 0, 0], ["Zr", "4h", 0, 0.2631, 0.5], ["O", "4i", 0.0966, 0, 0.4079], ["O", "4i", 0.3972, 0, 0.5465], ["O", "8j", 0.1037, 0.2163, 0.8916]], "relaxed_in": "r²SCAN", "starting_structure": "a guess, made by putting other elements into a structure that a learned potential had relaxed, and scaling its cell"}, "values": {"host_band_gap_eV": 7.19, "stable_charges": null, "transition_levels": [{"charges": "+4/+3", "above_valence_band_eV": 4.94, "below_conduction_band_eV": 2.26}, {"charges": "+3/+1", "above_valence_band_eV": null, "below_conduction_band_eV": null}, {"charges": "+1/0", "above_valence_band_eV": 6.11, "below_conduction_band_eV": 1.09}, {"charges": "0/-1", "above_valence_band_eV": 6.48, "below_conduction_band_eV": 0.72}]}, "ground_state": {"method": "r²SCAN", "program": "our DFT code", "energy_above_hull_meV_per_atom": 62, "magnetic_order": "none"}, "notes_on_the_results": {"notes": ["VASP then ran DD-RSH-CAM on seven of the defect's structures and on the perfect cell, with the atoms held. Those are the states that were stable in r²SCAN or might become so, with any other spin that lay lowest in PBEsol but that neither of the two could hold, and the hybrid hasn't tested any other charge. The valence-band top is the perfect cell's highest level, moved by r²SCAN's step from its k-point to the true top, and the gap of 7.2 eV is DD-RSH-CAM's by our DFT code. DD-RSH-CAM's share of exact exchange falls from 100% at short range to 27% at long range, which is the inverse of the crystal's electronic permittivity, and is half way between at 0.3 Å. Where a band edge is made of d levels whose shell isn't full, DD-RSH-CAM's gap can be far too wide: by 1 to 3 eV in the monoxides from MnO to NiO (Liu et al., 2020, J. Phys.: Condens. Matter 32, 015502). In our tests it is 0.7 eV too wide in TiO₂, whose shell is empty, and in LiCoO₂, whose cobalt has no moment, it is 6.5 eV where HSE06 gives 4.2.", "The study in r²SCAN has these doubts. The closed shell at a charge of +2 came out unstable beside a stable open one, from whose structure it wasn't started. So a lower form or spin of it may have been missed, and its energy and levels aren't settled. The hybrid ran only on its structures, so a level beside a charge of +2 isn't settled here either.", "As the Fermi level rises through the gap, the defect's charge seems to go from +4 to +3, then +1, then 0, then −1. (+4/+3) lies 4.94 eV above the valence-band top and 2.26 eV below the conduction-band bottom. (+3/+1) isn't settled, and came out 6.08 eV above the valence-band top and 1.11 eV below the conduction-band bottom. It takes more than one electron at once (negative U), and there the charge +2 lies 0.35 eV higher. (+1/0) lies 6.11 eV above the valence-band top and 1.09 eV below the conduction-band bottom. (0/−1) lies 6.48 eV above the valence-band top and 0.72 eV below the conduction-band bottom.", "Counting from the valence-band top, the study from r²SCAN's energies, in HSE06's gap of 5.5 eV, has (+4/+3) at 3.94 eV; (+3/+1) at 4.68 eV; (+1/0) at 4.76 eV; (0/−1) at 5.08 eV. That puts (+4/+3) 1.56 eV, (+3/+1) 0.83 eV, (+1/0) 0.75 eV and (0/−1) 0.42 eV below HSE06's conduction-band bottom. Not all of that study's levels are settled.", "At a charge of +4, it has 6 O at 2.02 to 2.21 Å, and one Sr atom has moved 1.9 Å away from it. At a charge of +3, with one unpaired electron and 81% of the atoms' spin on one Zr, it has 6 O at 2.15 to 2.18 Å. At a charge of +1, with three unpaired electrons and 59% of the atoms' spin on one Zr, it has 6 O at 2.25 to 2.32 Å. At a charge of 0, with two unpaired electrons and 69% of the atoms' spin on one Zr, it has 6 O at 2.29 to 2.39 Å and 1 Sr at 2.80 Å. At a charge of −1, with one unpaired electron and 72% of the atoms' spin on one Zr, it has 6 O at 2.31 to 2.43 Å and 2 Sr at 2.80 Å.", "In r²SCAN another spin lay about as low at a charge of +1. The hybrid may not have been run with that spin, so such a charge may be more stable than it seems here.", "In the study in r²SCAN, the last electron at a charge of −1 is bound hardly more deeply, if at all, than one that traps itself in the perfect crystal, which gains 0.35 eV with its self-interaction avoided. So it may belong or pass to the host, and that charge may not be stable."], "on_the_method": {"known_error": "This sort of defect wasn't checked systematically, but donors' levels deeper than 0.1 eV were 0.4 eV from measured ones on average, and anion vacancies' 0.2 eV."}}, "run_times": {"this_property": ["Our DFT code, r²SCAN DFPT permittivity and Born charges with their ground state (13 atoms, 48 k-points, further k-points of its own for the field's response): 11 s on 16 vCPUs (AMD EPYC).", "Our DFT code, RPA@r²SCAN dielectric matrix at one q-point with its ground state (13 atoms, 4 k-points, 835 empty bands, 150 eV screening cutoff): 17 s on 16 vCPUs (AMD EPYC).", "Our DFT code, DD-RSH-CAM single point (13 atoms, 30 k-points): 34 s on 16 vCPUs (AMD EPYC).", "Our DFT code, DD-RSH-CAM's screened stand-in single point with band energies (13 atoms, 30 k-points, bands at 6 k-points): 64 s on 16 vCPUs (AMD EPYC).", "Our DFT code, r²SCAN single point (13 atoms, 48 k-points): 6 s on 4 vCPUs (AMD EPYC).", "Our DFT code, HSE06 single point with band energies (13 atoms, 30 k-points, bands at 6 k-points): 82 s on 16 vCPUs (AMD EPYC).", "Our DFT code, r²SCAN single point with band energies (13 atoms, 100 k-points, bands at 4 k-points): 10 s on 4 vCPUs (AMD EPYC).", "Our DFT code, r²SCAN DFPT Γ-point phonons, permittivity and Born charges with their ground state (13 atoms, 48 k-points, further k-points of its own for the field's response): 20 s on 16 vCPUs (AMD EPYC).", "pydefect, finite-size charge corrections, 32 runs: 2 to 4 s each on 4 vCPUs (AMD EPYC), summing to 81 s.", "Its runs, timed or not, include those on the perfect crystal, and the semilocal search for the defect's structures."]}}